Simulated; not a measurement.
{"formula": "ScPd6Sn", "space_group": "P4/mmm", "property": "orbital make-up of the electronic states", "method": {"name": "r²SCAN, with Löwdin's projections of the states", "program": "our DFT code", "known_error": "In our tests on 61 crystals, our DFT code and VASP agreed within 0.05 eV on a centre and 1 point on a share nine times in ten, but another choice of orbitals often changes a share by 10 to 60% of itself, and typically moves a centre by 0.1 eV, or by 0.3 for an early metal's d and 0.7 for a metal's p."}, "notes": ["Our DFT code projects the states on free atoms' orbitals, made orthogonal by Löwdin's method, and our own script averages over energy, so counts and shares are approximate.", "A shell's centre is the mean energy of the middle 80% of its filled states, over all its element's atoms, and its marks are the means around their 10% and 90% points. Its count includes its share of the bonds, so a formally empty shell has one too.", "Energies are from the Fermi level, and states are counted down to −12 eV, or −17 for Sc 3d, Sn 5s and Sn 5p. A shell may have gaps between its marks, so its centre is a mean and needn't be a level. Weight in a distant band can pull a mark far out, and the centre too.", "Densities of states are of both spins, and are converged to about 5%, except beside narrow peaks and in dips. Those at the Fermi level are averaged over about 0.1 eV, so beside a steep edge they take in its tail.", "The rest of the states lies in shells that aren't named, such as most elements' outer s, or in no orbital, as between the atoms. Most metals' empty p shells aren't projected on, so their neighbours' counts and shares take in part of that weight.", "The d shell of Sc is wide enough to take in part of the neighbours' states, so its weight in the filled states and at the Fermi level can be too high.", "These states are calculated without spin–orbit coupling, which would split Sn 5p."], "structure": {"cell": {"a": 5.628, "c": 4.003}, "sites": [["Sc", "1a", 0, 0, 0], ["Pd", "2f", 0, 0.5, 0], ["Pd", "4k", 0.2487, 0.2487, 0.5], ["Sn", "1c", 0.5, 0.5, 0]], "relaxed_in": "r²SCAN", "starting_structure": "a calculated one from the Alexandria database"}, "values": {"filled_shells": {"Sc 3d": {"electrons_per_atom": 1.7, "centre_eV": -2.66, "lower_mark_eV": -4.7, "upper_mark_eV": -0.8}, "Pd 4d": {"electrons_per_atom": 9.4, "centre_eV": -2.79, "lower_mark_eV": -4.5, "upper_mark_eV": -1.0}, "Sn 5s": {"electrons_per_atom": 1.4, "centre_eV": -7.64, "lower_mark_eV": -9.4, "upper_mark_eV": -1.0}, "Sn 5p": {"electrons_per_atom": 2.4, "centre_eV": -4.34, "lower_mark_eV": -5.8, "upper_mark_eV": -1.5}}, "states_at_the_fermi_level_per_eV_per_atom": 0.3, "mean_states_per_eV_per_atom_in_ranges_from_the_fermi_level": {"−1.5 to 0 eV": 1.01, "−0.3 to 0 eV": 0.52, "0 to 0.3 eV": 0.21, "0 to 1.5 eV": 0.31}, "shares_at_the_fermi_level_percent": {"Pd 4d": 46, "Sc 3d": 9, "Sn 5p": 9, "Sn 5s": 1, "the rest": 34}, "states_at_the_fermi_level_per_eV_per_atom_of_its_element": {"Sc 3d": 0.23, "Pd 4d": 0.18, "Sn 5s": 0.024, "Sn 5p": 0.23}}, "ground_state": {"method": "r²SCAN", "program": "our DFT code", "energy_above_hull_meV_per_atom": 1, "magnetic_order": "none"}, "notes_on_the_results": {"notes": ["Within 1.5 eV of the Fermi level the density of states, per eV and atom and averaged over about 0.1 eV, is highest (1.97) at the lower end of that range. Within 1.5 eV of the Fermi level it is lowest (0.19) at +0.30 eV."]}, "run_times": {"this_property": ["Our DFT code, r²SCAN single point with density of states (8 atoms, 441 k-points, 2,304-point k-mesh for the density of states): 16 s on 16 vCPUs (Intel Xeon)."]}}